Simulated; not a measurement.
{"formula": "Sb2S3", "space_group": "Pnma", "property": "the gap's shift by zero-point motion and by warming, and its slope", "method": {"name": "the gap with temperature, starting from the crystal as relaxed in r²SCAN+rVV10", "program": "VASP 6.6.1; our DFT code; the learned potential PET-OMAD", "settings": {"functional": "r2SCAN"}, "run_in": "r²SCAN", "in_general": "Second-order perturbation theory (Allen, Heine and Cardona, non-adiabatic) shifts the ground state's band edges by PBEsol's or r²SCAN's harmonic phonons, corrected for long polar waves. Thermal expansion comes from a learned potential, which relaxes the crystal itself, and its effect from the ground state's method. Anharmonicity, spin–orbit coupling and excitons are omitted. PBE's zero-point shifts mostly lie within 25% of measured ones (Miglio and others, 2020), and slopes are usually too gentle. A run that names no functional takes r²SCAN where the tool allows that for the crystal, and otherwise PBEsol. In our tests on 15 crystals, r²SCAN's zero-point shifts were 40% over measured ones at the median. PBEsol's shifts are ABINIT's or Quantum ESPRESSO 7.5's, with our own pseudopotentials. r²SCAN's are VASP's, from displaced supercells. Our scripts join the sums and work out α, the expansion, supercells' force constants and, outside ABINIT, the longest waves."}, "structure": {"cell": {"a": 11.479, "b": 3.842, "c": 11.214}, "sites": [["Sb", "4c", 0.0289, 0.25, 0.1732], ["Sb", "4c", 0.3526, 0.25, 0.965], ["S", "4c", 0.0496, 0.25, 0.6223], ["S", "4c", 0.2046, 0.25, 0.3091], ["S", "4c", 0.376, 0.25, 0.5608]], "relaxed_in": "r²SCAN+rVV10", "starting_structure": "a measured one from the Crystallography Open Database"}, "values": {"zero-point_shift_of_the_gap_with_r²SCAN's_phonons_in_meV": null, "shift_of_the_gap_at_300_K_from_the_static_crystal's_with_r²SCAN's_phonons_in_meV": null, "change_of_the_gap_with_temperature_near_300_K_with_r²SCAN's_phonons_in_meV/K": null, "change_of_the_gap_with_temperature_near_300_K_at_a_fixed_lattice_with_r²SCAN's_phonons_in_meV/K": null, "zero-point_shift_of_the_gap_at_a_fixed_lattice_with_r²SCAN's_phonons_in_meV": null, "shift_of_the_gap_at_300_K_at_a_fixed_lattice_with_r²SCAN's_phonons_in_meV": null, "band_gap_at_300_K_with_r²SCAN's_phonons_in_eV": null, "Fröhlich_coupling_α_of_the_more_strongly_coupled_carrier_with_r²SCAN's_phonons": null}, "notes_on_the_results": {"notes": ["The gap with temperature, by the non-adiabatic theory of Allen, Heine and Cardona in VASP, with r²SCAN's electrons and harmonic phonons in the ground state's own cell: no result. In r²SCAN a phonon branch is imaginary or nearly so between the wave vectors that were calculated. Either the crystal is close to a distortion or the interpolation fails, and harmonic averages can't be trusted. In a first supercell, of 60 atoms, a phonon branch came out imaginary or nearly so between the calculated wave vectors, so the run was repeated in one of 160 atoms, whose result this is. The first supercell's shifts at a fixed lattice, at 0 and 300 K, were −104 and −262 meV, with a slope of −0.677 meV/K."]}, "run_times": {"this_calculation": ["Our DFT code, r²SCAN single point (20 atoms, 32 k-points): 19 s on 4 vCPUs (Intel Xeon).", "Our DFT code, r²SCAN DFPT permittivity and Born charges with their ground state (20 atoms, 32 k-points, 160-point k-mesh for the field's response in a reduced basis): 21 min on 16 vCPUs (Intel Xeon).", "The learned potential PET-OMAD, relaxation, and quasi-harmonic phonons in supercells (20-atom unit cell): 2.9 min on 4 vCPUs (Intel Xeon).", "Our DFT code, r²SCAN+rVV10 single point, 4 runs (20 atoms, 90 k-points): 8 to 26 s each on 16 vCPUs, summing to 61 s.", "Our DFT code, r²SCAN+rVV10 single point with band energies, 4 runs (20 atoms, 20 k-points, bands at 25 k-points): 11 to 14 s each on 16 vCPUs (Intel Xeon), summing to 52 s."]}}